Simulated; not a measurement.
{"formula": "GaRuO4", "space_group": "P2_1/c", "property": "vacancy", "of": {"defect": "Ga vacancy", "charge": 0}, "method": {"name": "r²SCAN supercell, relaxed in a fixed cell", "program": "dft", "known_error": "In 25 pure metals the vacancy's energy was 0.3 eV from the measured one on average and up to 1.1 eV off, and five vacancies other than O's in compounds with a gap were 0.2 to 1.1 eV too low; no alloy or metallic compound was checked, and of magnetic compounds only two oxides, whose O vacancies were 0.3 and 0.9 eV too high."}, "notes": ["It is in an antiferromagnetic supercell of 96 atoms that repeats every 10.6 Å.", "In the compound the chemical potential of Ga is at most its element's, and wherever it is lower, the vacancy costs less by as much.", "Only the neutral defect was calculated, though in a crystal with a gap a charged one may cost less.", "The remaining notes are on the crystal's structure and ground state.", "r²SCAN can choose the wrong magnetic order, or give one to a crystal that really has none."], "caution": "Some of these results are doubtful; see the notes after them.", "structure": {"cell": {"a": 5.458, "b": 4.537, "c": 5.451, "beta": 113.34}, "sites": [["Ga", "2a", 0, 0, 0], ["Ru", "2d", 0.5, 0, 0.5], ["O", "4e", 0.1587, 0.1931, 0.3536], ["O", "4e", 0.3501, 0.7016, 0.6594]], "relaxed_in": "r²SCAN", "starting_structure": "a calculated one from the Alexandria database"}, "values": {"formation_energy_with_its_atom_put_in_its_element_eV": 7.48, "the_same_with_no_atom_moved_eV": 9.03, "element_as": "α-Ga (space group Cmce)", "change_of_net_moment_muB": null}, "ground_state": {"method": "r²SCAN", "program": "dft", "energy_above_hull_meV_per_atom": 5, "magnetic_order": "antiferromagnetic"}, "notes_on_the_results": {"notes": ["Relaxing moves the nearest atoms: 6 O by 0.12 Å outwards on average.", "It has no net moment in this cell, where both spins share an odd number of electrons equally, though a lone vacancy would have at least one unpaired. The crystal's gap in r²SCAN is 0.47 eV, and the vacancy leaves 1.0 electrons in it, about 0.2 eV above the valence band, and 3.0 empty states in it, about 0.3 eV above the valence band.", "Many real oxides, nitrides and halides trap a hole on one or two anions beside a cation's vacancy, and a functional without exact exchange tends to spread it. So such a vacancy's empty levels may lie much deeper in the gap, and nothing here shows that it is a shallow acceptor.", "A learned potential (PET-OMat) gave DFT its first guess, and found no other low minimum by pushing the atoms around this vacancy. Four further starting structures for DFT had a new bond between two of the vacancy's anions. Those gave no clearly lower form. Also relaxed: the same site from a starting structure with bonded anions, 0.81 eV higher (its largest move is O's 0.93 Å, its shortest new contact is O–O at 1.39 Å and its highest filled level lies about 0.2 eV above the valence band); the same site from a starting structure with bonded anions, 1.88 eV higher (its largest move is O's 1.24 Å, its shortest new contact is O–O at 1.30 Å and its highest filled level lies about 0.2 eV above the valence band); the same site from a starting structure with bonded anions, 1.98 eV higher (its largest move is O's 1.27 Å, its shortest new contact is O–O at 1.40 Å and its highest filled level lies about 0.2 eV above the valence band).", "The remaining notes are on the crystal's structure and ground state.", "Without a U, the gap in r²SCAN of a compound with moments on an open d shell can be several times too narrow.", "The ground state leaves out spin–orbit coupling, which is strong on Ru, and can change or remove the moments, and with them the order and any gap."]}, "run_times": {"this_property": ["The learned potential PET-OMat, relaxations of a supercell with a vacancy (95 atoms, 1 defect position): 57 s on 16 vCPUs (Intel Xeon).", "r²SCAN relaxation in a fixed cell, 6 runs (16 k-points, spin-polarised): from 2.9 min (96 atoms, 5 steps) to 7.0 min (95 atoms, 8 steps) on 16 vCPUs (AMD EPYC), summing to 34 min.", "r²SCAN single point, 8 runs (spin-polarised): from 23 s (24 atoms, 168 k-points) to 5.4 min (95 atoms, 42 k-points) on 16 vCPUs (AMD EPYC), summing to 19 min.", "Together these used 14 vCPU-hours.", "Its runs, timed or not, include those on the perfect crystal, but not any shared ones behind its element's energy."]}}